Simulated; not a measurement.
{"formula": "ScHf2Pt3", "space_group": "Pmmn", "property": "orbital make-up of the electronic states", "method": {"name": "r²SCAN, with Löwdin's projections of the states", "program": "our DFT code", "known_error": "In our tests on 61 crystals, our DFT code and VASP agreed within 0.05 eV on a centre and 1 point on a share nine times in ten, but another choice of orbitals often changes a share by 10 to 60% of itself, and typically moves a centre by 0.1 eV, or by 0.3 for an early metal's d and 0.7 for a metal's p."}, "notes": ["Our DFT code projects the states on free atoms' orbitals, made orthogonal by Löwdin's method, and our own script averages over energy, so counts and shares are approximate.", "A shell's centre is the mean energy of the middle 80% of its filled states, over all its element's atoms, and its marks are the means around their 10% and 90% points. Its count includes its share of the bonds, so a formally empty shell has one too.", "Energies are from the Fermi level, and states are counted down to −12 eV, or −17 for Sc 3d and Hf 5d. A shell may have gaps between its marks, so its centre is a mean and needn't be a level. Weight in a distant band can pull a mark far out, and the centre too.", "Densities of states are of both spins, and are converged to about 5%, except beside narrow peaks and in dips. Those at the Fermi level are averaged over about 0.1 eV, so beside a steep edge they take in its tail.", "The rest of the states lies in shells that aren't named, such as most elements' outer s, or in no orbital, as between the atoms. Most metals' empty p shells aren't projected on, so their neighbours' counts and shares take in part of that weight.", "The d shell of Sc is wide enough to take in part of the neighbours' states, so its weight in the filled states and at the Fermi level can be too high.", "These states are calculated without spin–orbit coupling, which would split Hf 5d and Pt 5d."], "values": {"filled_shells": {"Sc 3d": {"electrons_per_atom": 1.7, "centre_eV": -2.77, "lower_mark_eV": -5.3, "upper_mark_eV": -0.3}, "Hf 5d": {"electrons_per_atom": 2.9, "centre_eV": -3.35, "lower_mark_eV": -5.7, "upper_mark_eV": -0.5}, "Pt 5d": {"electrons_per_atom": 8.9, "centre_eV": -4.06, "lower_mark_eV": -5.4, "upper_mark_eV": -2.5}}, "states_at_the_fermi_level_per_eV_per_atom": 0.52, "mean_states_per_eV_per_atom_in_ranges_from_the_fermi_level": {"−1.5 to 0 eV": 0.49, "−0.3 to 0 eV": 0.57, "0 to 0.3 eV": 0.57, "0 to 1.5 eV": 0.81}, "shares_at_the_fermi_level_percent": {"Hf 5d": 38, "Sc 3d": 18, "Pt 5d": 18, "the rest": 26}, "states_at_the_fermi_level_per_eV_per_atom_of_its_element": {"Sc 3d": 0.56, "Hf 5d": 0.59, "Pt 5d": 0.19}}, "structure": {"origin_choice": 2, "cell": {"a": 4.57, "b": 14.068, "c": 3.465}, "sites": [["Sc", "2a", 0.25, 0.25, 0.0434], ["Hf", "4e", 0.25, 0.586, 0.9941], ["Pt", "2b", 0.25, 0.75, 0.3892], ["Pt", "4e", 0.25, 0.0731, 0.4325]], "relaxed_in": "r²SCAN", "starting_structure": "a calculated one from the Alexandria database"}, "ground_state": {"method": "r²SCAN", "program": "our DFT code", "energy_above_hull_meV_per_atom": 110, "magnetic_order": "none"}, "notes_on_the_results": {"notes": ["Within 1.5 eV of the Fermi level the density of states, per eV and atom and averaged over about 0.1 eV, is highest (1.09) at +1.15 eV. Within 1.5 eV of the Fermi level it is lowest (0.35) at the lower end of that range."]}, "run_times": {"this_property": ["Our DFT code, r²SCAN single point with density of states (12 atoms, 240 k-points, 1,425-point k-mesh for the density of states): 25 s on 16 vCPUs (AMD EPYC)."]}}